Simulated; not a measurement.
{"formula": "Zr5In2C3", "space_group": "R-3m", "property": "surface energy and work function", "of": {"face": "(0 1 -1 2)", "termination": "In, with Zr at 0.69 Å, Zr at 1.24 Å, C at 1.53 Å and ZrC at 2.34 Å beneath it as cut"}, "method": {"name": "r²SCAN on a slab", "program": "dft", "known_error": "In our r²SCAN tests, work functions were 0.2 eV too low on average and up to 0.7 (37 faces of 16 crystals), and five elements' mean surface energies within 21% of measurement; compounds' are untested."}, "notes": ["The surface stress is rough: in our test on one face of a metal, it went from 0.8 to 1.9 N/m with the mesh and the thickness.", "The cut isn't flat, but goes round some atoms.", "The cut breaks 26.7 Zr–Zr (3.15 to 3.36 Å), 10.0 Zr–C (2.26 to 2.40 Å), 6.7 In–In (3.36 Å) and 6.7 Zr–In (3.17 to 3.19 Å) bonds per nm², for the two new faces together.", "The slab is bare and stoichiometric. A learned potential (PET-OMat) chose its cut and starting positions, from which r²SCAN relaxed it. A reconstruction may have been missed, and no other thickness was tried."], "structure": {"cell": {"a": 3.364, "c": 53.093}, "sites": [["Zr", "3a", 0, 0, 0], ["Zr", "6c", 0, 0, 0.1901], ["Zr", "6c", 0, 0, 0.2849], ["In", "6c", 0, 0, 0.096], ["C", "3b", 0, 0, 0.5], ["C", "6c", 0, 0, 0.36]], "relaxed_in": "r²SCAN", "starting_structure": "a calculated one, made by putting other elements into a structure from the Materials Project or the Crystallography Open Database and relaxing it with the learned potential PET-OMat", "slab": {"atoms": 40, "thickness_A": 11.6, "surface_cell": {"a": 3.36, "b": 17.8, "gamma": 90.0}}}, "values": {"surface_energy_J_per_m2": 1.81, "work_function_eV": 3.61, "tensile_surface_stress_averaged_over_directions_N_per_m": 1.4, "outer_atoms_move_out_from_slab_middle_A": {"In": -0.19}}, "ground_state": {"method": "r²SCAN", "program": "dft", "energy_above_hull_meV_per_atom": 0, "magnetic_order": "none"}, "run_times": {"this_property": ["The learned potential PET-OMat, first guess at the structure, which DFT may not use (10 atoms): 9 s on 4 vCPUs (AMD EPYC).", "The learned potential PET-OMat, screening and relaxations of candidate slabs, 3 runs (at most 112 atoms): from 55 s (1 face) to 4.8 min (14 faces) on 16 vCPUs, summing to 7.4 min.", "r²SCAN relaxation in a fixed cell, 2 runs (10 atoms, 121 k-points, cell with vacuum, 4 steps): 18 to 38 s each on 4 vCPUs (Intel Xeon).", "r²SCAN relaxation in a fixed cell, 2 runs (40 atoms, 33 k-points, cell with vacuum, 5 steps): 36 s to 2.2 min each on 16 vCPUs (AMD EPYC).", "r²SCAN single point, 5 runs (10 atoms): from 15 s (289 k-points, cell with vacuum) to 3.2 min (1,564 k-points) on 4 vCPUs, summing to 6.8 min.", "r²SCAN single point, 2 runs (40 atoms, 68 k-points, cell with vacuum): 88 s to 2.2 min each on 16 vCPUs (AMD EPYC).", "Together these used 4.2 vCPU-hours.", "These runs were for 4 cuts of its faces together."]}}